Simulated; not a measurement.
{"formula": "Sc2Ni9Al", "space_group": "P4/mmm", "property": "orbital make-up of the electronic states", "method": {"name": "r²SCAN, with Löwdin's projections of the states", "program": "our DFT code", "known_error": "In our tests on 61 crystals, our DFT code and VASP agreed within 0.05 eV on a centre and 1 point on a share nine times in ten, but another choice of orbitals often changes a share by 10 to 60% of itself, and typically moves a centre by 0.1 eV, or by 0.3 for an early metal's d and 0.7 for a metal's p."}, "notes": ["Our DFT code projects the states on free atoms' orbitals, made orthogonal by Löwdin's method, and our own script averages over energy, so counts and shares are approximate.", "A shell's centre is the mean energy of the middle 80% of its filled states, over all its element's atoms, and its marks are the means around their 10% and 90% points. Its count includes its share of the bonds, so a formally empty shell has one too.", "Energies are from the Fermi level, and states are counted down to −12 eV, or −17 for Sc 3d and Al 3p. A shell may have gaps between its marks, so its centre is a mean and needn't be a level. Weight in a distant band can pull a mark far out, and the centre too.", "Densities of states are of both spins, and are converged to about 5%, except beside narrow peaks and in dips. Those at the Fermi level are averaged over about 0.1 eV, so beside a steep edge they take in its tail.", "The rest of the states lies in shells that aren't named, such as most elements' outer s, or in no orbital, as between the atoms. Most metals' empty p shells aren't projected on, so their neighbours' counts and shares take in part of that weight.", "The d shell of Sc is wide enough to take in part of the neighbours' states, so its weight in the filled states and at the Fermi level can be too high."], "caution": "The crystal's structure or ground state is in some doubt; see the notes after the results.", "structure": {"cell": {"a": 3.64, "c": 10.784}, "sites": [["Sc", "2g", 0, 0, 0.3283], ["Ni", "1c", 0.5, 0.5, 0], ["Ni", "2e", 0, 0.5, 0.5], ["Ni", "2h", 0.5, 0.5, 0.3274], ["Ni", "4i", 0, 0.5, 0.1546], ["Al", "1a", 0, 0, 0]], "relaxed_in": "r²SCAN", "starting_structure": "a calculated one from the Alexandria database"}, "values": {"filled_shells": {"Sc 3d": {"electrons_per_atom": 2.1, "centre_eV": -2.55, "lower_mark_eV": -4.3, "upper_mark_eV": -0.7}, "Ni 3d": {"electrons_per_atom": 8.9, "centre_eV": -1.94, "lower_mark_eV": -3.5, "upper_mark_eV": -0.7}, "Al 3p": {"electrons_per_atom": 2.5, "centre_eV": -4.26, "lower_mark_eV": -6.9, "upper_mark_eV": -1.5}}, "states_at_the_fermi_level_per_eV_per_atom": 0.67, "mean_states_per_eV_per_atom_in_ranges_from_the_fermi_level": {"−1.5 to 0 eV": 1.91, "−0.3 to 0 eV": 0.58, "0 to 0.3 eV": 0.6, "0 to 1.5 eV": 0.38}, "shares_at_the_fermi_level_percent": {"Ni 3d": 84, "Sc 3d": 5, "Al 3p": 1, "the rest": 10}, "states_at_the_fermi_level_per_eV_per_atom_of_its_element": {"Sc 3d": 0.18, "Ni 3d": 0.75, "Al 3p": 0.12}}, "ground_state": {"method": "r²SCAN", "program": "our DFT code", "energy_above_hull_meV_per_atom": 25, "magnetic_order": "ferromagnetic"}, "notes_on_the_results": {"notes": ["Within 1.5 eV of the Fermi level the density of states, per eV and atom and averaged over about 0.1 eV, is highest (3.26) at −1.40 eV. Within 1.5 eV of the Fermi level it is lowest (0.13) at +0.55 eV.", "The remaining notes are on the crystal's structure and ground state.", "DFT often gives a metal weak moments that the real one lacks, so this one's may not be real."]}, "run_times": {"this_property": ["Our DFT code, r²SCAN single point with density of states (12 atoms, 400 k-points, 1,944-point k-mesh for the density of states, spin-polarised): 83 s on 16 vCPUs (AMD EPYC)."]}}